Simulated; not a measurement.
{"formula": "KTlGa2I4", "space_group": "P2/m", "property": "relaxed structure and formation energy", "method": {"name": "r²SCAN+rVV10", "program": "our DFT code"}, "notes": ["A learned potential took the relaxation's first steps, and DFT finished it. No distortion of lower symmetry was looked for, except any that an order of spins or orbitals brings, so the crystal may be unstable against one.", "The values with spin–orbit coupling rest on a further run, with no atom moved. All the others leave it out. In our tests on six compounds, our DFT code and VASP differed by 0.01 eV per atom on average in the coupling's effect on the formation energy.", "The hull is built from a list of measured and predicted phases of these elements, in the same method. Most of those were relaxed by a learned potential and then loosely by DFT, which in a few left the potential's cell as it was.", "Without spin–orbit coupling, which lowers free atoms of Tl, Pb, Bi and Po, the cohesive energy is too high.", "A label such as Ga1 counts that element's sites, in the structure's order.", "The formation energy is relative to bcc K, hcp Tl, α-Ga and solid I₂.", "Our list of phases has no other structure of this formula, so none was compared.", "Without spin–orbit coupling, the gap in r²SCAN+rVV10 of a halide of Tl or Pb is typically about 10% too narrow.", "With spin–orbit coupling a gap in r²SCAN+rVV10 is usually too narrow, so it needn't be nearer the real one than the gap without."], "structure": {"cell": {"a": 8.247, "b": 4.755, "c": 8.322, "beta": 109.23}, "sites": [["K", "1a", 0, 0, 0], ["Tl", "1e", 0.5, 0.5, 0], ["Ga", "1f", 0, 0.5, 0.5], ["Ga", "1g", 0.5, 0, 0.5], ["I", "2m", 0.2423, 0, 0.7312], ["I", "2n", 0.2547, 0.5, 0.2681]], "relaxed_in": "r²SCAN+rVV10", "before_relaxation": {"source": "a calculated one from the Alexandria database", "space_group": "P2/m", "cell": {"a": 8.417, "b": 4.864, "c": 8.473, "beta": 109.36}, "sites": [["K", "1a", 0, 0, 0], ["Tl", "1e", 0.5, 0.5, 0], ["Ga", "1f", 0, 0.5, 0.5], ["Ga", "1g", 0.5, 0, 0.5], ["I", "2m", 0.2429, 0, 0.731], ["I", "2n", 0.2558, 0.5, 0.2694]]}}, "values": {"formation_energy_eV_per_atom": -0.721, "energy_above_hull_meV_per_atom": 108, "cohesive_energy_eV_per_atom": 2.62, "band_gap_eV": 2.05, "gap_is_direct": true, "least_direct_gap_eV": 2.05, "density_g_per_cm3": 4.8, "volume_Å3_per_atom": 38.52, "magnetic_order": "none", "formation_energy_with_spin_orbit_eV_per_atom": -0.691, "band_gap_with_spin_orbit_eV": 1.81, "least_direct_gap_with_spin_orbit_eV": 1.81, "dimensions_of_bonding": 3, "is_polar": false, "nearest_neighbours_Å": {"Ga–I": 3.29, "K–I": 3.46, "Tl–I": 3.47}, "neighbours": {"K": "6 I at 3.46 Å [KI₆ octahedron, angles 87 to 93°]", "Tl": "6 I at 3.47 Å [TlI₆ octahedron, angles 86 to 94°]", "Ga1": "6 I at 3.29 Å [GaI₆ octahedron]", "Ga2": "6 I at 3.30 Å [GaI₆ octahedron]", "I1": "3 Ga (2 at 3.29 and 1 at 3.30 Å), 1 K at 3.46 Å and 2 Tl at 3.47 Å", "I2": "3 Ga (1 at 3.29 and 2 at 3.30 Å), 2 K at 3.46 Å and 1 Tl at 3.47 Å"}, "lowest_mixture_of_other_formulas": [{"formula": "KGaI3", "space_group": "P2_1/c", "share_of_atoms": 0.625, "formation_energy_eV_per_atom": -1.038, "structure_is_from": "OQMD"}, {"formula": "TlI", "space_group": "Cmcm", "share_of_atoms": 0.25, "formation_energy_eV_per_atom": -0.724, "structure_is_from": "the Materials Project"}, {"formula": "Ga", "share_of_atoms": 0.125}], "energy_above_that_mixture_meV_per_atom": 108}, "notes_on_the_results": {"notes": ["Through its 6 I, Tl shares edges with 2 Tl and 6 Ga, and corners with 6 Ga. Through its 6 I, Ga1 shares edges with 2 Tl and 6 Ga, and corners with 6 Tl. Through its 6 I, Ga2 shares edges with 4 Tl and 6 Ga. That count leaves out K.", "No moments survive from a start with parallel spins.", "The band gap is direct, at the zone-boundary point k = (0.5, 0.5, −0.5). Here k is in the reciprocal axes of the conventional cell."], "on_the_method": {"known_error": "On compounds with a large volume per atom in our tests, it missed measured formation enthalpies by 0.06 eV per atom and volumes by 1.7% on average. Its competing phases and elements may have used any of our builds. Put on one zero, their energies agreed within 0.13 meV per atom in nine of ten, but about one magnetic run in fifty ended in another state."}}, "run_times": {"relaxation_and_ground_state": ["The learned potential PET-MAD, first guess at the structure, which DFT may not use (8 atoms): 8 s on 4 vCPUs (AMD EPYC).", "Our DFT code, r²SCAN+rVV10 single point, 2 runs (8 atoms): 13 s (32 k-points, spin-polarised) and 14 s (16 k-points) on 4 vCPUs (Intel Xeon).", "Our DFT code, r²SCAN+rVV10 relaxation (8 atoms, 32 k-points, 5 steps): 8 s on 4 vCPUs (AMD EPYC).", "Our DFT code, r²SCAN+rVV10 relaxation (8 atoms, 120 k-points, 5 steps): 27 s on 16 vCPUs (Intel Xeon).", "Our DFT code, r²SCAN+rVV10 single point with band energies (8 atoms, 32 k-points, bands at 88 k-points): 9 s on 16 vCPUs (Intel Xeon).", "Our DFT code, r²SCAN+rVV10 single point with band energies (8 atoms, 32 k-points, bands at 33 k-points): 16 s on 4 vCPUs (Intel Xeon).", "Our DFT code, r²SCAN+rVV10+SOC single point with band energies, 2 runs (8 atoms, 16 k-points): 10 s (with a search for the band edges over many further k-points) and 15 s (bands at 11 k-points) on 16 vCPUs (Intel Xeon).", "Together these used 20 vCPU-minutes."]}}